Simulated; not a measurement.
{"formula": "Ba4PtO6", "space_group": "R-3c", "property": "band gap", "method": {"name": "HSE06, without phonons or spin–orbit coupling, but for the values that name the coupling", "program": "dft", "known_error": "We have no test on such crystals, and in our tests on nine compounds of Pd, Pt or Ir without moments, none an oxide, fluoride or chloride, HSE06 missed the measured gap by 0.3 eV on average, either way."}, "notes": ["If this gap lies between the filled and the empty d levels of Pt, excitations within that shell can absorb light far below it.", "HSE06's band edges were sought on its k-mesh, at points where the ground state's bands lie at or near their edges, and where its own levels pointed to a narrower gap. So a place that symmetry doesn't fix is usually taken from those bands, and is only rough.", "The change that spin–orbit coupling makes to the gap is from HSE06 made self-consistent with it.", "Coordinates of k are in the reciprocal axes of the conventional cell."], "structure": {"cell": {"a": 10.244, "c": 12.706}, "sites": [["Ba", "6a", 0, 0, 0.25], ["Ba", "18e", 0.3689, 0, 0.25], ["Pt", "6b", 0, 0, 0], ["O", "36f", 0.0217, 0.1769, 0.4057]], "relaxed_in": "r²SCAN", "starting_structure": "a measured one from the Crystallography Open Database"}, "values": {"band_gap_eV": 3.39, "gap_type": "indirect", "valence_top_at": "Γ", "conduction_bottom_at": "near k = (0.32, 0.32, 0)", "least_direct_gap_eV": 3.54, "least_direct_gap_at": "Γ", "band_gap_with_spin_orbit_eV": 3.41, "least_direct_gap_with_spin_orbit_eV": 3.56}, "ground_state": {"method": "r²SCAN", "program": "dft", "energy_above_hull_meV_per_atom": 0, "band_gap_eV": 2.21, "band_gap_with_spin_orbit_eV": 2.22, "magnetic_order": "none"}, "run_times": {"this_property": ["HSE06 single point with band energies (22 atoms, 32 k-points, bands at 2 k-points): 28 s on 16 vCPUs (AMD EPYC).", "HSE06 single point (22 atoms, 3×3×3 k-mesh): 23 s on 16 vCPUs (AMD EPYC).", "HSE06+SOC single point (22 atoms, 3×3×3 k-mesh): 1.8 min on 32 vCPUs (AMD EPYC).", "Together these used 72 vCPU-minutes."]}}